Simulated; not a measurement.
{"material": "amorphous Zr₇₃Al₂₇", "nominal_atomic_percent": {"Al": 27.0, "Zr": 73.0}, "how_its_cells_were_made": "The learned potential PET-MAD-S 1.6 cooled 6 melts of about 100 atoms (starting temperature 2000 to 2500 K) at 22 to 81 K/ps, with its pressure corrected to DFT's, to 45% of their starting temperature, and then to 300 K in a few ps. VASP, in r²SCAN at one k-point, without spin, then relaxed each glass's atoms and volume at 0 K. So fast a quench leaves more disorder than a real glass has, and the composition may really crystallise or unmix.", "cell": "Number 1 of 6. One cell's values scatter about the glass's.", "atoms_in_the_cell": {"Al": 26, "Zr": 71}, "structure": {"method": "A learned potential's quench, relaxed in r²SCAN by VASP.", "cubic_cell_side_angstrom": 12.766, "positions_angstrom": {"Al": [[8.0, 8.53, 4.96], [5.06, 6.26, 11.58], [9.98, 6.37, 5.3], [11.93, 2.13, 5.91], [6.98, 1.61, 3.53], [3.96, 9.7, 1.39], [3.24, 4.72, 7.73], [5.01, 6.75, 7.39], [8.65, 5.42, 9.46], [12.76, 12.45, 9.6], [3.1, 11.73, 0.05], [7.84, 3.38, 7.56], [8.65, 8.84, 7.8], [2.02, 11.88, 7.8], [0.93, 5.34, 3.16], [9.46, 9.66, 3.05], [1.0, 5.1, 11.49], [3.53, 5.02, 3.73], [12.51, 6.31, 5.9], [10.48, 1.34, 0.29], [10.38, 5.63, 1.52], [1.69, 2.55, 12.44], [5.49, 3.81, 12.22], [7.2, 7.94, 12.56], [10.0, 11.88, 4.49], [10.68, 1.24, 8.3]], "Zr": [[8.72, 11.66, 7.12], [8.02, 4.06, 4.71], [1.98, 10.18, 10.4], [5.4, 12.17, 2.2], [0.74, 8.55, 7.94], [10.8, 9.24, 5.81], [4.88, 9.33, 11.42], [10.76, 7.0, 8.27], [5.29, 1.79, 10.07], [11.64, 1.13, 3.03], [3.13, 3.73, 10.37], [4.29, 9.58, 4.19], [2.34, 11.94, 2.86], [1.54, 3.79, 5.61], [7.48, 1.62, 12.5], [4.97, 11.9, 8.62], [10.05, 8.19, 0.58], [4.13, 1.87, 4.15], [0.08, 6.83, 0.79], [10.93, 5.41, 11.27], [5.67, 12.2, 11.74], [3.0, 4.76, 0.86], [7.49, 10.61, 9.73], [0.43, 0.12, 0.08], [11.85, 10.25, 11.41], [6.63, 7.56, 9.55], [10.62, 4.15, 7.42], [12.16, 3.58, 0.91], [11.02, 10.25, 8.67], [12.67, 7.62, 10.59], [3.07, 6.92, 9.57], [8.61, 12.56, 2.09], [2.27, 7.85, 2.89], [0.97, 2.07, 8.12], [3.7, 1.85, 7.3], [1.45, 0.69, 5.19], [7.86, 0.97, 9.18], [5.07, 6.93, 1.59], [2.64, 0.52, 10.45], [4.11, 11.87, 5.58], [9.41, 8.24, 10.61], [8.13, 6.54, 2.78], [8.24, 10.57, 12.53], [7.19, 11.45, 4.51], [10.89, 11.23, 1.01], [9.02, 3.19, 1.95], [5.33, 4.17, 5.95], [9.26, 1.57, 5.53], [9.46, 2.92, 10.73], [6.13, 9.53, 6.81], [11.22, 4.14, 3.98], [9.98, 12.47, 10.8], [2.65, 7.59, 12.52], [7.96, 5.25, 12.39], [0.99, 9.84, 0.89], [1.39, 9.9, 5.33], [2.62, 6.96, 5.89], [11.67, 7.64, 3.32], [1.62, 2.5, 2.65], [6.36, 1.04, 6.54], [12.41, 2.53, 10.49], [5.65, 6.93, 4.52], [3.65, 9.34, 7.95], [5.87, 4.61, 9.31], [0.58, 5.26, 8.51], [5.92, 4.05, 2.32], [12.28, 10.75, 3.45], [4.14, 1.63, 0.58], [7.71, 6.26, 6.89], [12.03, 12.02, 6.47], [6.72, 9.35, 2.26]]}}, "density": {"method": "The volume that VASP's r²SCAN gave after the learned potential's quench.", "known_error": "Against 31 measured amorphous metals it was 3% high on average, and its root-mean-square error in a change was 9%.", "g_per_cm3": 5.73}, "resistivity": {"method": "Calculated by the Kubo–Greenwood formula, in r²SCAN without spin, by our plane-wave PAW DFT code, at 500 eV on a shifted 3×3×3 mesh. The formula's delta function is broadened to a half-width of 0.1 eV at 1/e of its height. The conductivity is averaged over the axes. The structure is VASP's relaxed one, with no thermal motion, so the temperature enters only by the Fermi function. Spin–orbit coupling, localisation beyond the cell, and a real sample's impurities, voids and surfaces are left out.", "known_error": "It narrowly missed our bar on 93 measured amorphous metals with under 40% of Mn, Fe and Co. It was about 10% low on average, and the root-mean-square error of the logarithm was 26% (32% among films), against 53% for one constant. By a split made afterwards, the 71 that are based on transition metals give 21% against 28%, with 83% of clearly different pairs in the right order, where our bar is 85%. All ten that measure over 300 µΩ cm came out at 0.4 to 0.7 of that. Only one of the 93 held nitrogen, and none was a boride or phosphide of an early transition metal.", "at_300_k_microohm_cm": 176.0, "at_other_broadenings_microohm_cm": {"0.05 eV": 182.0, "0.2 eV": 171.0, "0.4 eV": 164.0}, "notes_on_the_results": {"cautions": ["Among the checked alloys that were calculated at 100 to 200 µΩ cm, one constant did as well as this method (22%), so a small difference from another such alloy may not be real."]}}, "density_of_states": {"method": "Our sums over the same levels, in r²SCAN without spin, by our plane-wave PAW DFT code, each broadened by exp(−x²/s²) with s = 0.15 eV, and counting both spins.", "known_error": "It wasn't checked against measurements. A measured Sommerfeld coefficient is larger than the bare one, by the electrons' coupling to vibrations and spins.", "at_the_fermi_level_per_ev_and_atom": 0.94}, "run_times": ["r²SCAN ground state and Kubo–Greenwood sums in our DFT code (97 atoms): 228 s on 16 vCPUs (AMD EPYC)."]}